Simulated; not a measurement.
{"formula": "PbRhIO6", "space_group": "P312", "property": "electric field gradients and quadrupole couplings", "method": {"name": "r²SCAN", "program": "dft", "known_error": "In our tests on 74 crystals, 83 quadrupole couplings of various elements lay typically 10% from the measured ones, and within 25% four times in five, though small ones can be far off."}, "notes": ["The gradients are for atoms at rest. Vzz is the tensor's principal value of largest size. A coupling is the size of eQVzz/h, for the isotope's tabulated quadrupole moment Q (Stone, IAEA, INDC(NDS)-0833, 2021).", "Spin–orbit coupling is left out, which can move the gradients at and beside Pb and I. In our tests it moved some heavy elements' by next to nothing, and Bi's in Bi₂Se₃ by over half.", "We haven't compared a gradient at Pb with measurement, so the known error doesn't cover it.", "The remaining notes are on the crystal's structure and ground state.", "In our tests on compounds of Rh, Ir, Pd, Pt or Au with oxygen or a halogen, the gap in r²SCAN was typically 30 to 50% narrower than HSE06's, which may itself be too wide.", "With spin–orbit coupling a gap in r²SCAN is usually too narrow, so it needn't be nearer the real one than the gap without."], "caution": "Some of these results are doubtful; see the notes after them.", "values": {"sites": {"Pb": {"Vzz_1e21_V_per_m2": -14.8, "asymmetry": 0.0}, "Rh": {"Vzz_1e21_V_per_m2": -0.51, "asymmetry": 0.0}, "I": {"Vzz_1e21_V_per_m2": 7.43, "asymmetry": 0.0, "Vzz_axis": "along c", "isotope": "127I", "quadrupole_coupling_size_MHz": 124, "highest_NQR_line_MHz": 37.1}, "O": {"Vzz_1e21_V_per_m2": -13.1, "asymmetry": 0.95, "isotope": "17O", "quadrupole_coupling_size_MHz": 8.09, "highest_NQR_line_MHz": 2.16}}}, "structure": {"cell": {"a": 5.224, "c": 5.411}, "sites": [["Pb", "1a", 0, 0, 0], ["Rh", "1d", "1/3", "2/3", 0.5], ["I", "1f", "2/3", "1/3", 0.5], ["O", "6l", 0.3778, 0.0153, 0.6987]], "relaxed_in": "r²SCAN", "starting_structure": "a calculated one from the Alexandria database"}, "ground_state": {"method": "r²SCAN", "program": "dft", "energy_above_hull_meV_per_atom": 35, "magnetic_order": "none"}, "notes_on_the_results": {"notes": ["By Löwdin's projections, I's p orbital along the axis of Vzz holds 0.83 electrons, and the two across it 0.85 each on average. These counts move charge from anions to cations, so they compare only between sites with like neighbours, and to about 0.03 electron. In our tests an imbalance of under 0.2 electron followed the gradient poorly.", "Where the asymmetry is near 1, Vzz's sign and axis say little."]}, "run_times": {"this_property": ["r²SCAN single point with electric field gradients (9 atoms, 7×7×7 k-mesh): 11 s on 4 vCPUs (Intel Xeon).", "r²SCAN single point (9 atoms, 7×7×7 k-mesh): 13 s on 4 vCPUs (Intel Xeon).", "Together these used 96 vCPU-seconds."]}}